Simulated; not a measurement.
{"formula": "C10H22Br2N2", "space_group": "C2/c", "property": "electric field gradients and quadrupole couplings", "method": {"name": "r²SCAN+rVV10", "program": "dft", "known_error": "In our tests on 74 crystals, 83 quadrupole couplings of various elements lay typically 10% from the measured ones, and within 25% four times in five, though small ones can be far off."}, "notes": ["The gradients are for atoms at rest. Vzz is the tensor's principal value of largest size. A coupling is the size of eQVzz/h, for the isotope's tabulated quadrupole moment Q (Stone, IAEA, INDC(NDS)-0833, 2021). A site's number counts its element's sites in the structure's order.", "Our tests had no ²H, and no ¹⁴N in a molecule. Where water or a CH₃, NH₃ or NH₄ group turns, a measured coupling is an average, and can be far smaller.", "The remaining notes are on the crystal's structure and ground state.", "In a crystal of molecules, the gap in r²SCAN+rVV10 was typically 35 to 45% narrower than by G₀W₀ in our tests."], "caution": "Some of these results are doubtful; see the notes after them.", "values": {"sites": {"C1": {"Vzz_1e21_V_per_m2": 3.35, "asymmetry": 0.29}, "C2": {"Vzz_1e21_V_per_m2": 0.82, "asymmetry": 1.0}, "C3": {"Vzz_1e21_V_per_m2": 0.94, "asymmetry": 0.55}, "C4": {"Vzz_1e21_V_per_m2": -0.85, "asymmetry": 0.69}, "C5": {"Vzz_1e21_V_per_m2": 3.99, "asymmetry": 0.09}, "H1": {"Vzz_1e21_V_per_m2": 2.67, "asymmetry": 0.03, "isotope": "2H", "quadrupole_coupling_size_MHz": 0.185, "highest_NQR_line_MHz": 0.14}, "H2": {"Vzz_1e21_V_per_m2": 2.75, "asymmetry": 0.02, "isotope": "2H", "quadrupole_coupling_size_MHz": 0.19, "highest_NQR_line_MHz": 0.144}, "H3": {"Vzz_1e21_V_per_m2": 2.7, "asymmetry": 0.06, "isotope": "2H", "quadrupole_coupling_size_MHz": 0.186, "highest_NQR_line_MHz": 0.143}, "H4": {"Vzz_1e21_V_per_m2": 2.48, "asymmetry": 0.07, "isotope": "2H", "quadrupole_coupling_size_MHz": 0.172, "highest_NQR_line_MHz": 0.132}, "H5": {"Vzz_1e21_V_per_m2": 2.69, "asymmetry": 0.03, "isotope": "2H", "quadrupole_coupling_size_MHz": 0.186, "highest_NQR_line_MHz": 0.141}, "H6": {"Vzz_1e21_V_per_m2": 2.68, "asymmetry": 0.02, "isotope": "2H", "quadrupole_coupling_size_MHz": 0.185, "highest_NQR_line_MHz": 0.14}, "H7": {"Vzz_1e21_V_per_m2": 2.67, "asymmetry": 0.01, "isotope": "2H", "quadrupole_coupling_size_MHz": 0.185, "highest_NQR_line_MHz": 0.139}, "H8": {"Vzz_1e21_V_per_m2": 2.63, "asymmetry": 0.04, "isotope": "2H", "quadrupole_coupling_size_MHz": 0.182, "highest_NQR_line_MHz": 0.138}, "H9": {"Vzz_1e21_V_per_m2": 2.36, "asymmetry": 0.05, "isotope": "2H", "quadrupole_coupling_size_MHz": 0.163, "highest_NQR_line_MHz": 0.124}, "H10": {"Vzz_1e21_V_per_m2": 2.4, "asymmetry": 0.04, "isotope": "2H", "quadrupole_coupling_size_MHz": 0.166, "highest_NQR_line_MHz": 0.126}, "H11": {"Vzz_1e21_V_per_m2": 2.73, "asymmetry": 0.06, "isotope": "2H", "quadrupole_coupling_size_MHz": 0.189, "highest_NQR_line_MHz": 0.144}, "N": {"Vzz_1e21_V_per_m2": -2.18, "asymmetry": 0.99, "isotope": "14N", "quadrupole_coupling_size_MHz": 1.08, "highest_NQR_line_MHz": 1.07}, "Br": {"Vzz_1e21_V_per_m2": 9.61, "asymmetry": 0.2, "Vzz_axis": "at 16° to the line to its nearest atom, an H", "isotope": "79Br", "quadrupole_coupling_size_MHz": 71.7, "highest_NQR_line_MHz": 36.1}}}, "structure": {"cell": {"a": 11.428, "b": 10.609, "c": 11.473, "beta": 108.9}, "sites": [["C", "8f", 0.0114, 0.2286, 0.3196], ["C", "8f", 0.0362, 0.301, 0.953], ["C", "8f", 0.0658, 0.3487, 0.3883], ["C", "8f", 0.0852, 0.3338, 0.5256], ["C", "8f", 0.0941, 0.1849, 0.0256], ["H", "8f", 0.0022, 0.427, 0.3507], ["H", "8f", 0.0213, 0.2809, 0.8559], ["H", "8f", 0.0356, 0.1022, 0.9933], ["H", "8f", 0.0709, 0.1477, 0.3593], ["H", "8f", 0.101, 0.38, 0.9806], ["H", "8f", 0.125, 0.4198, 0.5751], ["H", "8f", 0.1519, 0.258, 0.5636], ["H", "8f", 0.1527, 0.3711, 0.3719], ["H", "8f", 0.1458, 0.1178, 0.2046], ["H", "8f", 0.1719, 0.2744, 0.1937], ["H", "8f", 0.1855, 0.1641, 0.0201], ["N", "8f", 0.1086, 0.2014, 0.1592], ["Br", "8f", 0.1843, 0.0764, 0.7671]], "relaxed_in": "r²SCAN+rVV10", "starting_structure": "a measured one from the Crystallography Open Database"}, "ground_state": {"method": "r²SCAN+rVV10", "program": "dft", "energy_above_hull_meV_per_atom": 85, "magnetic_order": "none"}, "notes_on_the_results": {"notes": ["By Löwdin's projections, Br's p orbital along the axis of Vzz holds 1.81 electrons, and the two across it 1.94 each on average. These counts move charge from anions to cations, so they compare only between sites with like neighbours, and to about 0.03 electron. In our tests an imbalance of under 0.2 electron followed the gradient poorly.", "Where the asymmetry is near 1, Vzz's sign and axis say little.", "The remaining notes are on the crystal's structure and ground state.", "Its volume ends 6% smaller than in the measured structure from which it began. The calculation leaves out thermal and zero-point expansion."]}, "run_times": {"this_property": ["r²SCAN+rVV10 single point with electric field gradients (72 atoms, 64 k-points): 14 s on 16 vCPUs (AMD EPYC).", "r²SCAN+rVV10 single point (72 atoms, 64 k-points): 24 s on 16 vCPUs (AMD EPYC).", "Together these used 10 vCPU-minutes."]}}